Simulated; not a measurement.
{"material": "amorphous Si₄₃Al₃₄B₂₃ oxide", "family": "silicate glasses and oxynitrides", "design": {"base": "Si", "second": "Al", "second_percent": 34, "third": "B", "third_percent": 23, "fourth": null, "fourth_percent": 0, "nitrogen": 0}, "nominal_atomic_percent": {"Al": 12.52, "B": 8.47, "O": 63.17, "Si": 15.84}, "method": "One cell of this glass, which learned potentials quenched from the melt and DFT then relaxed. One cell's values scatter about the glass's. Springs kept the hot anions from pairing. So fast a quench leaves more disorder than a real glass has, and the composition may really crystallise or unmix. VASP then calculated the cells in r²SCAN+rVV10 at one k-point, without spin. A cell counts as relaxed if no force is over 0.15 eV/Å. A learned potential proposes how the ions follow a strain or a field, and directions in which it slides are pinned. That can leave one cell's modulus a fifth too high. The moduli are Voigt's averages, an upper bound. Neighbours are counted within 1.32 times the cation's usual distance to its three nearest anions, and their means are over the cations. The mean bond length averages each kind of bond's median. The formation energy is from the elements' crystals and molecules, whose runs had their own cutoff and k-meshes, with no correction. The electrons' responses are plain r²SCAN's. The spectrum is of independent electrons on a finer mesh, with the empty bands raised by HSE06's shift. Tauc's line is fitted where α is 30,000 to 200,000 per cm, and no gap is given where it ends well below the cells' lowest transitions. The index is at 633 nm, from ε∞ in a finite field, with that spectrum's dispersion.", "check_against_measurements": {"summary": "Against measurements on dense films and bulk glasses of oxides and oxynitrides, this method's mean error, and its root-mean-square error in a change, were: density 1% low and 5% (45 cases); Young's modulus 18% low and 21% (29 cases); index 1% high and 3% (34 cases); dielectric constant κ 3% low and 37% (76 cases); Tauc gap 13% low and 23% (31 cases, and 1 with no value). Over amorphous materials of all sorts, they were 1% high and 2% for 50 bond lengths, and 1% high and 13% for 53 coordination numbers. No formation energy or thermal conductivity was compared.", "properties": {"density": {"bar": "met", "least_change_taken_as_resolved": "12%"}, "Young's modulus": {"bar": "missed, with an error in a change of 21% (23% among films), against a bar of 11% and 64% for predicting no change", "least_change_taken_as_resolved": "26%"}, "refractive index": {"bar": "missed, with an error in a change of 4.1% among films, against a bar of 3.5% and 19% for predicting no change", "least_change_taken_as_resolved": "7%"}, "dielectric constant κ": {"bar": "missed, with an error in a change of 37% (45% among films), against a bar of 15% and 90% for predicting no change", "least_change_taken_as_resolved": "57%"}, "Tauc gap": {"bar": "missed, with an error in a change of 23%, against a bar of 9% and 39% for predicting no change", "least_change_taken_as_resolved": "26%"}, "mean bond length": {"bar": "missed, with an error in a change of 2.7% among films, against a bar of 2% and 22% for predicting no change", "least_change_taken_as_resolved": "4%"}, "mean coordination number": {"bar": "missed, with an error in a change of 13% (15% among films), against a bar of 10% and 69% for predicting no change", "least_change_taken_as_resolved": "17%"}}}, "atoms_in_the_cell": {"Al": 13, "B": 9, "O": 65, "Si": 16}, "density_g_per_cm3": 2.527, "youngs_modulus_gpa": 84.007, "mean_coordination": 3.921, "mean_bond_length_angstrom": 1.642, "formation_energy_ev_per_atom": -2.933, "static_dielectric_constant": 5.406, "refractive_index": 1.551, "tauc_gap_ev": 6.881, "bulk_modulus_gpa": 54.96, "shear_modulus_gpa": 33.731, "electronic_dielectric_constant": 2.377, "hse06_gap_between_levels_at_gamma_ev": 6.345, "failures": [], "structure_from_the_learned_potential": {"cubic_cell_side_angstrom": 10.862, "positions_angstrom": {"Al": [[0.404, 0.01, 8.918], [6.726, 9.643, 8.505], [1.667, 3.485, 4.061], [9.86, 2.723, 2.852], [4.185, 6.381, 10.158], [8.606, 5.768, 6.767], [4.214, 10.386, 6.334], [4.711, 2.494, 7.808], [9.816, 9.085, 7.324], [6.278, 4.283, 5.573], [1.776, 4.942, 10.424], [1.666, 3.396, 7.699], [6.586, 4.535, 9.751]], "B": [[10.722, 1.279, 7.017], [10.622, 8.271, 10.075], [6.772, 5.847, 3.456], [8.689, 4.984, 1.995], [8.842, 6.52, 9.248], [10.146, 6.19, 0.545], [7.118, 1.878, 9.176], [4.481, 4.187, 0.721], [1.923, 6.103, 8.282]], "O": [[5.853, 5.356, 4.315], [6.782, 0.669, 8.761], [9.328, 3.861, 1.66], [7.37, 9.322, 10.119], [3.504, 5.132, 0.335], [8.72, 6.544, 5.267], [1.706, 7.617, 2.406], [9.785, 7.101, 10.218], [8.055, 5.504, 9.628], [10.407, 3.825, 4.188], [6.83, 7.182, 3.181], [7.402, 0.837, 5.622], [1.962, 6.692, 7.086], [8.155, 9.642, 7.194], [0.799, 10.209, 2.241], [10.599, 10.788, 7.254], [8.192, 2.349, 9.955], [5.768, 4.448, 0.418], [4.825, 7.664, 0.17], [3.863, 1.487, 10.054], [7.804, 9.163, 1.875], [9.131, 6.174, 1.409], [4.498, 6.663, 6.674], [10.482, 8.413, 5.936], [2.883, 7.073, 4.653], [9.988, 0.433, 9.945], [7.628, 4.965, 2.836], [5.128, 2.949, 6.11], [1.996, 4.984, 3.198], [0.343, 6.509, 4.361], [0.781, 2.044, 3.13], [8.608, 1.707, 3.454], [3.21, 9.004, 6.468], [7.819, 0.576, 0.797], [10.633, 8.984, 8.931], [4.488, 9.798, 9.567], [1.807, 3.206, 10.492], [2.956, 9.362, 0.902], [5.958, 2.19, 3.85], [0.454, 5.617, 0.451], [6.806, 5.442, 6.942], [6.232, 2.982, 8.807], [3.28, 2.847, 4.182], [3.322, 3.422, 8.074], [4.223, 0.564, 5.001], [9.017, 6.994, 8.002], [9.421, 8.205, 3.484], [6.348, 7.894, 8.187], [4.024, 0.745, 7.684], [10.085, 1.95, 6.055], [5.528, 10.088, 1.051], [2.123, 1.111, 1.066], [1.215, 4.943, 8.584], [7.737, 3.39, 5.347], [9.725, 4.47, 6.883], [4.006, 3.015, 1.206], [7.324, 9.305, 4.567], [0.503, 8.549, 0.282], [0.703, 1.867, 7.965], [2.562, 6.553, 9.434], [5.318, 5.654, 8.988], [5.846, 9.932, 6.756], [1.208, 3.617, 5.952], [10.209, 1.521, 1.282], [2.037, 10.582, 9.233]], "Si": [[7.228, 10.15, 5.912], [0.792, 0.94, 1.928], [1.52, 8.928, 1.508], [7.128, 9.983, 0.693], [2.913, 2.255, 0.278], [7.833, 8.429, 3.28], [1.762, 6.504, 3.616], [10.383, 3.551, 5.767], [3.533, 0.188, 9.154], [7.474, 2.025, 4.502], [9.976, 7.428, 4.785], [3.138, 7.431, 6.193], [9.058, 1.258, 0.054], [4.44, 9.196, 0.275], [4.562, 2.091, 4.686], [5.763, 6.558, 7.647]]}}, "structure_relaxed_by_dft": {"cubic_cell_side_angstrom": 10.839, "positions_angstrom": {"Al": [[0.405, 0.032, 8.881], [6.71, 9.628, 8.493], [1.65, 3.479, 4.057], [9.837, 2.718, 2.834], [4.189, 6.367, 10.15], [8.582, 5.766, 6.759], [4.196, 10.364, 6.32], [4.693, 2.495, 7.779], [9.791, 9.049, 7.312], [6.256, 4.281, 5.565], [1.788, 4.927, 10.417], [1.646, 3.395, 7.684], [6.591, 4.519, 9.735]], "B": [[10.686, 1.273, 6.981], [10.602, 8.272, 10.059], [6.751, 5.828, 3.436], [8.668, 4.967, 1.98], [8.831, 6.517, 9.229], [10.135, 6.186, 0.548], [7.098, 1.879, 9.143], [4.494, 4.163, 0.743], [1.911, 6.09, 8.268]], "O": [[5.827, 5.339, 4.297], [6.76, 0.668, 8.735], [9.302, 3.84, 1.623], [7.366, 9.31, 10.101], [3.514, 5.11, 0.341], [8.701, 6.521, 5.248], [1.719, 7.586, 2.387], [9.774, 7.092, 10.196], [8.055, 5.488, 9.596], [10.368, 3.83, 4.164], [6.819, 7.162, 3.148], [7.378, 0.831, 5.606], [1.931, 6.681, 7.071], [8.136, 9.619, 7.185], [0.804, 10.174, 2.28], [10.567, 10.759, 7.221], [8.178, 2.364, 9.915], [5.782, 4.416, 0.426], [4.834, 7.646, 0.19], [3.861, 1.478, 10.052], [7.794, 9.173, 1.878], [9.117, 6.167, 1.415], [4.469, 6.643, 6.679], [10.467, 8.39, 5.918], [2.884, 7.041, 4.637], [9.972, 0.449, 9.918], [7.612, 4.937, 2.827], [5.113, 2.942, 6.082], [1.995, 4.955, 3.167], [0.348, 6.479, 4.34], [0.773, 2.039, 3.148], [8.592, 1.7, 3.439], [3.187, 8.986, 6.451], [7.798, 0.608, 0.787], [10.614, 8.976, 8.91], [4.489, 9.771, 9.543], [1.81, 3.193, 10.497], [2.952, 9.346, 0.897], [5.945, 2.177, 3.819], [0.475, 5.63, 0.459], [6.787, 5.437, 6.919], [6.21, 2.983, 8.773], [3.256, 2.831, 4.172], [3.305, 3.425, 8.05], [4.217, 0.551, 4.975], [9.001, 7.004, 7.98], [9.407, 8.187, 3.47], [6.334, 7.88, 8.176], [4.017, 0.752, 7.666], [10.049, 1.948, 6.02], [5.515, 10.09, 1.054], [2.125, 1.095, 1.095], [1.198, 4.93, 8.582], [7.715, 3.385, 5.33], [9.697, 4.465, 6.88], [4.006, 2.997, 1.243], [7.299, 9.267, 4.564], [0.493, 8.561, 0.293], [0.693, 1.863, 7.938], [2.574, 6.532, 9.411], [5.319, 5.636, 8.981], [5.825, 9.908, 6.748], [1.193, 3.616, 5.936], [10.198, 1.511, 1.29], [2.032, 10.558, 9.205]], "Si": [[7.207, 10.121, 5.903], [0.793, 0.926, 1.955], [1.521, 8.91, 1.514], [7.116, 9.983, 0.694], [2.916, 2.24, 0.309], [7.818, 8.411, 3.267], [1.767, 6.475, 3.592], [10.339, 3.554, 5.745], [3.531, 0.188, 9.138], [7.456, 2.015, 4.486], [9.963, 7.403, 4.768], [3.114, 7.409, 6.179], [9.046, 1.281, 0.05], [4.438, 9.179, 0.282], [4.549, 2.082, 4.657], [5.744, 6.544, 7.639]]}}, "run_times": ["melt and quench on the learned potential PET-MAD-S 1.6 (with VASP's single points, to correct its pressure), 6 runs (98 to 103 atoms): 6,597 to 8,517 s each on 4 vCPUs (AMD EPYC).", "r²SCAN+rVV10 relaxation in VASP, 6 runs (98 to 103 atoms): 211 to 721 s each on 16 vCPUs (AMD EPYC, Intel Xeon).", "r²SCAN response to a field in VASP, 4 runs (98 to 103 atoms): 1,312 to 2,257 s each on 16 vCPUs (AMD EPYC).", "r²SCAN response to a field in VASP (again, by damped steps, as the Born charges had missed their sum rule), 2 runs (98 to 103 atoms): 986 to 1,503 s each on 16 vCPUs (Intel Xeon).", "r²SCAN+rVV10 force constants in VASP, 4 runs (98 to 103 atoms): 525 to 1,121 s each on 16 vCPUs (AMD EPYC, Intel Xeon).", "r²SCAN+rVV10 elastic constants in VASP, 6 runs (98 to 103 atoms): 808 to 967 s each on 16 vCPUs (AMD EPYC, Intel Xeon).", "HSE06 levels in VASP, 4 runs (98 to 103 atoms): 138 to 251 s each on 16 vCPUs (AMD EPYC).", "r²SCAN optical spectrum in VASP, 4 runs (98 to 103 atoms): 638 to 827 s each on 16 vCPUs (AMD EPYC)."]}